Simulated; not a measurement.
{"formula": "MoPt", "space_group": "Pmma", "property": "relaxed structure and ground state", "method": {"name": "B3LYP", "program": "dft", "in_general": "The crystal is relaxed with density functional theory in a plane-wave PAW code, using B3LYP, a hybrid functional that was fitted to molecules, with a fifth of exact exchange, with spin. DFT starts from a learned potential's guess (PET-MAD or PET-OMat) where that lies near the starting structure, and from the starting structure too where the guess goes far. A few collinear magnetic orders are tried wherever a moment survives, and the relaxation keeps the starting symmetry unless such an order lowers it. All this is at 0 K, for perfectly ordered crystals, without zero-point energy, spin–orbit coupling, a Hubbard U or long-range dispersion forces. Here r²SCAN relaxes each crystal first and searches its magnetic orders. B3LYP then relaxes it again on a coarser k-mesh, and its energy is corrected to the usual mesh by the change that r²SCAN shows between the two. In HSE06, where we tested it, that leaves an error of about 2 meV per atom in an insulator, and up to 20 in a metal. Where both functionals give a crystal no moments and a gap of over 0.15 eV, and r²SCAN shows that the coarser mesh displaces its structure, that is corrected in the same way."}, "notes": ["B3LYP began from r²SCAN's result, and ran on a coarser k-mesh. Its energy is corrected to the usual mesh by the change that r²SCAN shows between the two, which in a metal leaves it uncertain by 5 to 20 meV per atom."], "structure": {"cell": {"a": 4.509, "b": 2.754, "c": 5.018}, "sites": [["Mo", "2e", 0.25, 0, 0.1605], ["Pt", "2f", 0.25, 0.5, 0.6633]], "relaxed_in": "B3LYP", "starting_structure": "a calculated one from the Materials Project", "before_relaxation": {"space_group": "Pmma", "cell": {"a": 4.477, "b": 2.734, "c": 4.958}, "sites": [["Mo", "2e", 0.25, 0, 0.1618], ["Pt", "2f", 0.25, 0.5, 0.6627]]}}, "values": {"volume_Å3_per_atom": 15.58, "density_g_per_cm3": 15.51, "formation_energy_eV_per_atom": -0.334, "band_gap_eV": 0.0, "magnetic_order": "none"}, "notes_on_the_results": {"notes": ["Relaxed MoPt: space group Pmma, 4 atoms in the primitive cell, 15.58 Å³ per atom, 15.51 g/cm³", "Neighbours: Mo has 4 Mo (2 at 2.75 and 2 at 2.77 Å) and 8 Pt (4 at 2.79, 2 at 2.85 and 2 at 2.87 Å) [anticuboctahedron]. Pt has 4 Pt (2 at 2.75 and 2 at 2.79 Å) and 8 Mo (4 at 2.79, 2 at 2.85 and 2 at 2.87 Å) [anticuboctahedron].", "Formation energy: −0.334 eV per atom, from bcc Mo (space group Im-3m) and fcc Pt (space group Fm-3m, ferromagnetic in the lowest state that our search found in B3LYP, unlike the real metal).", "Magnetism: no moments. No lower state with moments came from a search in r²SCAN, or from a start with high spins in B3LYP.", "r²SCAN had relaxed the crystal to 15.12 Å³ per atom.", "Band gap (B3LYP): none, so it is a metal."]}, "run_times": {"this_calculation": ["r²SCAN single point, 14 runs: from 4 s (4 atoms, 144 k-points, spin-polarised) to 37 s (8 atoms, 264 k-points, spin-polarised, light settings) on 4 vCPUs, summing to 2.5 min.", "r²SCAN relaxation, 2 runs (4 atoms, 6 steps): 7 s (600 k-points) and 38 s (3,520 k-points) on 4 vCPUs.", "B3LYP single point, 3 runs (4 atoms, 432 k-points): from 69 s to 3.8 min (spin-polarised) on 16 vCPUs (AMD EPYC), summing to 7.1 min.", "B3LYP relaxation (4 atoms, 432 k-points, 6 steps): 4.9 min on 16 vCPUs (Intel Xeon).", "Together these used 3.4 vCPU-hours."]}}